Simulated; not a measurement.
{"material": "amorphous Zr₃₆Hf₃₅La₂₉ oxide", "nominal_atomic_percent": {"Hf": 12.26, "La": 10.16, "O": 64.97, "Zr": 12.61}, "how_its_cells_were_made": "The learned potential PET-MAD-S 1.6 cooled 6 melts of about 98 atoms (starting temperature 4100 to 4500 K) at 91 to 99 K/ps, with its pressure corrected to DFT's, to 45% of their starting temperature, and then to 300 K in a few ps. VASP, in r²SCAN+rVV10 without spin, then relaxed each glass's atoms and volume at 0 K. Springs kept the hot anions from pairing. So fast a quench leaves more disorder than a real glass has, and the composition may really crystallise or unmix.", "cells": 6, "density": {"method": "The volume that VASP's r²SCAN+rVV10 gave after the learned potential's quench.", "known_error": "It was 4% from the measured density (root mean square) in 45 oxide glasses and dense films.", "g_per_cm3": 6.91}, "thermal_conductivity": {"method": "Calculated by the harmonic theory of Allen and Feldman, in r²SCAN+rVV10 without spin, by our plane-wave PAW DFT code. That relaxed each cell's atoms again at its volume, to 0.003 eV/Å, and found its force constants by perturbation theory, at 500 eV and Γ. They were interpolated to 4×4×4 wavevectors, with the long-ranged forces of the Born charges. A mode's diffusivity sums its couplings to the others by the heat flux, and we gave that sum's delta function a Gaussian's standard deviation of 1 to 1.1 meV, which is four spacings of the lower half of the modes. The modes have Bose–Einstein statistics, and the structure is frozen at every temperature. Anharmonicity, the long free paths of sound waves, any electrons' heat and a film's interfaces are left out.", "known_error": "It usually reads low, and it failed its check on films. For about 55 bulk oxide glasses at room temperature, it gave a median 0.8 of the measured value, and 0.65 to 1.1 for eight in ten. About a quarter of those were measured as diffusivities, which we multiplied by our own heat capacities. For 19 oxide and nitride films the median was 0.8 too, but that range was 0.5 to 1.6, and it predicted the changes between one laboratory's films no better than assuming none. In–Zn and In–Ga–Zn oxides read 0.45 to 0.75, and no oxide of Hf or Zr could be checked. Other temperatures are nearly unchecked, and the cold values can be much lower still, as Si₃N₄'s was at 100 K.", "numerical_tests": "In tests on three to fourteen oxide cells each, other k-points, a higher cutoff or HSE06 moved the value at 300 K by under 2%. Twice the atoms moved Al₂O₃'s by 2%, and SiO₂'s by −1 ± 8%. VASP's force constants, with our own sum, agreed within 3% in two cells.", "cautions": ["Some of these results are doubtful; see the notes after them."], "at_300_k_w_per_m_k": 0.809, "its_standard_error_over_the_cells": 0.02, "by_cell_at_300_k_w_per_m_k": {"1": 0.83, "2": 0.783, "3": 0.793, "4": 0.868, "5": 0.823, "6": 0.759}, "thermal_diffusivity_at_300_k_mm2_per_s": 0.346, "by_temperature_w_per_m_k": {"100 K": 0.414, "150 K": 0.569, "200 K": 0.679, "250 K": 0.756, "300 K": 0.809, "400 K": 0.874, "500 K": 0.909, "600 K": 0.929}, "notes_on_the_results": {"cautions": ["In cell 2, some interpolated modes away from Γ are imaginary, and are left out."]}}, "minimum_thermal_conductivity": {"method": "Cahill and Pohl's formula, for comparison, with the speeds of sound from Voigt's averages of VASP's r²SCAN+rVV10 elastic constants. For those a learned potential proposed how the ions follow a strain.", "known_error": "For about 75 oxides and nitrides, the value at 300 K was a median 1.0 times the measured one, and 0.7 to 1.6 for eight in ten. Such cells' Young's moduli average about a fifth under the measured ones, so the speeds are probably a tenth low.", "longitudinal_and_transverse_speeds_km_per_s": [4.95, 2.54], "at_300_k_w_per_m_k": 0.87, "at_high_temperature_w_per_m_k": 0.97}, "thermodynamics": {"method": "Our harmonic sums over the same r²SCAN+rVV10 modes of our DFT code, at constant volume.", "known_error": "They weren't checked against measurements. They leave out anharmonicity, expansion, the glass transition and the configurational entropy.", "heat_capacity_j_per_g_k": {"100 K": 0.149, "150 K": 0.22, "200 K": 0.273, "250 K": 0.311, "300 K": 0.338, "400 K": 0.372, "500 K": 0.391, "600 K": 0.402}, "vibrational_entropy_at_300_k_j_per_k_and_mole_of_atoms": 21.6, "zero_point_energy_mev_per_atom": 62.3}, "vibrations": {"method": "Our sums over the same harmonic r²SCAN+rVV10 modes and Allen–Feldman diffusivities of our DFT code, with the cells pooled. A participation ratio is 1 where all atoms share a mode's energy equally.", "known_error": "They weren't checked against measurements. In four cells of various glasses, VASP's wavenumbers agreed within about 5 cm⁻¹ (root mean square). So small a cell describes the lowest band poorly, and overstates a localised mode's participation ratio.", "columns": ["per cent of the modes", "their mean diffusivity in mm²/s", "per cent of the conductivity at 300 K", "their mean participation ratio at Γ", "per cent of the infrared intensity at Γ, by the Born charges of every cell"], "by_wavenumber_per_cm": {"0 to 50": [2.1, 0.807, 6.2, 0.16, 0.2], "50 to 100": [8.8, 0.481, 15.4, 0.24, 0.9], "100 to 150": [10.8, 0.398, 15.3, 0.28, 2.4], "150 to 200": [9.4, 0.345, 11.2, 0.36, 5.2], "200 to 250": [9.1, 0.292, 8.9, 0.4, 9.5], "250 to 300": [8.3, 0.292, 7.7, 0.4, 12.9], "300 to 350": [8.0, 0.312, 7.5, 0.38, 17.2], "350 to 400": [7.4, 0.323, 6.8, 0.36, 14.2], "400 to 450": [7.2, 0.311, 5.9, 0.34, 10.7], "450 to 500": [6.7, 0.289, 4.8, 0.3, 8.4], "500 to 550": [6.1, 0.289, 3.9, 0.3, 6.5], "550 to 600": [5.1, 0.28, 2.9, 0.28, 5.2], "600 to 650": [3.0, 0.241, 1.3, 0.27, 3.2], "650 to 700": [2.8, 0.239, 1.1, 0.24, 1.2], "700 to 750": [2.9, 0.209, 0.9, 0.19, 1.3], "750 to 800": [2.0, 0.09, 0.2, 0.1, 0.9], "800 to 850": [0.4, 0.047, 0.0, 0.05, 0.3]}}, "dielectric_response": {"method": "Perturbation theory in r²SCAN+rVV10 by our DFT code, on a shifted 2×2×2 mesh, with the ions' part from the harmonic modes at Γ. One soft mode can dominate that part in a cell, so these are medians over every cell.", "known_error": "These weren't themselves checked against measurements. In 356 oxide cells both constants were a median 2% above those of a method in VASP, whose static constant erred by about 25% against measured oxides. That one was 1.6 to 1.8 times too high for five of nine films with much La or Zr, and only 0.4 to 0.6 of the four highest measured constants, those of Nb₂O₅, SrTa₂O₆, LaLuO₃ and a bismuth borate.", "electronic_dielectric_constant": 4.36, "static_dielectric_constant": 23.4, "mean_born_charges_e": {"Hf": 4.88, "La": 4.22, "O": -2.56, "Zr": 5.02}}, "run_times": ["r²SCAN+rVV10 relaxation, perturbation theory with a field and Allen–Feldman sums in our DFT code, 6 runs (97 to 100 atoms): 661 to 913 s each on 16 vCPUs (AMD EPYC, Intel Xeon)."]}